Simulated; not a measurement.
{"formula": "La2Pt2SbP", "space_group": "P3m1", "property": "plasma frequency and Fermi velocity", "method": {"name": "r²SCAN", "program": "The DFT code and BoltzTraP2 26.3.1", "known_error": "In our tests on 28 metals, its plasma frequencies missed the measured ones by 13% in the median and were mostly too high, most of all in the magnets Fe and FeSn, at 1.7 and 2.6 times the measured."}, "notes": ["BoltzTraP2 interpolated the bands from 415 irreducible k-points. The sums over the Fermi surface are at 300 K, without spin–orbit coupling. The plasma frequency is Drude's, unscreened. All electrons are taken to have one mean free path λ, which isn't calculated. Correlations that make electrons heavier are left out."], "values": {"plasma_frequency_eV": 2.36, "rms_fermi_velocity_1e5_m_per_s": 3.83, "resistivity_times_mean_free_path_1e-16_ohm_m2": 36.2, "lowest_plasma_frequency_eV": 1.21, "highest_plasma_frequency_eV": 2.76, "resistivity_times_mean_free_path_along_best_axis_1e-16_ohm_m2": 27.8, "resistivity_times_mean_free_path_along_worst_axis_1e-16_ohm_m2": 91.3}, "structure": {"cell": {"a": 4.413, "c": 8.375}, "sites": [["La", "1a", 0, 0, 0], ["La", "1a", 0, 0, 0.4688], ["Pt", "1b", "1/3", "2/3", 0.23], ["Pt", "1c", "2/3", "1/3", 0.7107], ["Sb", "1b", "1/3", "2/3", 0.7447], ["P", "1c", "2/3", "1/3", 0.2297]], "relaxed_in": "r²SCAN", "starting_structure": "a calculated one from the Open Quantum Materials Database"}, "ground_state": {"method": "r²SCAN", "program": "dft", "energy_above_hull_meV_per_atom": 57, "magnetic_order": "none"}, "notes_on_the_results": {"notes": ["The plasma frequency is 2.76 eV in the ab plane and 1.21 along c, with a root mean square of 2.36. On their own k-mesh, these sums have 0.34 states per eV and atom at the Fermi level.", "The resistivity times λ is 27.8 × 10⁻¹⁶ Ω m² in the ab plane and 91.3 along c, with a harmonic mean of 36.2."]}, "run_times": {"this_property": ["r²SCAN single point with band energies, 2 runs (6 atoms, 375 k-points): 15 s (bands at 69 k-points) and 23 s (bands at 192 k-points) on 4 vCPUs (AMD EPYC).", "r²SCAN single point with band energies, 3 runs (6 atoms, 375 k-points): from 13 s (bands at 415 k-points) to 20 s (bands at 320 k-points) on 16 vCPUs (AMD EPYC), summing to 47 s.", "BoltzTraP2, band interpolation and Boltzmann transport, 3 runs (6 atoms, 6 bands): from 5 s (192 irreducible k-points) to 7 s (415 irreducible k-points) on 4 vCPUs (AMD EPYC), summing to 18 s.", "Together these used 16 vCPU-minutes."]}}